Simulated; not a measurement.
{"formula": "CaGe2O5", "space_group": "Pbam", "property": "relaxed structure and formation energy", "method": {"name": "r²SCAN", "program": "dft", "known_error": "On oxides and halides in our tests, it missed measured formation enthalpies by 0.07 eV per atom and volumes by 1% on average. Its competing phases and elements may have used one too. Put on one zero, their energies agreed within 0.13 meV per atom in nine of ten, but about one magnetic run in fifty ended in another state."}, "notes": ["A learned potential took the relaxation's first steps, and DFT finished it. No distortion of lower symmetry was looked for, except any that an order of spins or orbitals brings, so the crystal may be unstable against one.", "The hull is built from a list of measured and predicted phases of these elements, in the same method. Most of those were relaxed by a learned potential and then loosely by DFT, which in a few left the potential's cell as it was.", "A label such as Ge1 counts that element's sites, in the structure's order.", "The measured crystal that matches it was made under high pressure, and may be only metastable at normal pressure.", "The formation energy is relative to fcc Ca, diamond Ge and O₂ molecules.", "The gap in r²SCAN is typically 20 to 30% too narrow, by our tests."], "values": {"formation_energy_eV_per_atom": -2.285, "energy_above_hull_meV_per_atom": 0, "cohesive_energy_eV_per_atom": 5.29, "band_gap_eV": 3.77, "gap_is_direct": true, "least_direct_gap_eV": 3.77, "density_g_per_cm3": 5.08, "volume_Å3_per_atom": 10.85, "magnetic_order": "none", "dimensions_of_bonding": 3, "is_polar": false, "nearest_neighbours_Å": {"Ge–O": 1.82, "Ca–O": 2.32}, "neighbours": {"Ca": "8 O at 2.32 to 2.53 Å", "Ge1": "6 O (2 at 1.88, 2 at 1.89 and 2 at 1.94 Å) [GeO₆ octahedron, angles 83 to 97°]", "Ge2": "5 O (1 at 1.82, 2 at 1.83 and 2 at 1.87 Å) [GeO₅ square pyramid]", "O1 and O2": "2 Ge at 1.87 to 1.88 Å (97 to 101° apart) and 2 Ca at 2.32 to 2.38 Å", "O3": "3 Ge (1 at 1.82 and 2 at 1.94 Å)", "O4": "2 Ge at 1.83 and 1.89 Å (130° apart) and 2 Ca at 2.43 and 2.53 Å"}, "shortest_distances_of_other_pairs_Å": {"Ge–Ge": 2.82, "Ca–Ge": 3.26, "Ca–Ca": 3.39}, "lowest_mixture_of_other_formulas": [{"formula": "Ca2Ge7O16", "space_group": "P-4b2", "share_of_atoms": 0.625, "formation_energy_eV_per_atom": -2.115, "structure_is_from": "the Materials Project"}, {"formula": "CaGeO3", "space_group": "I4_1/a", "share_of_atoms": 0.375, "formation_energy_eV_per_atom": -2.536, "structure_is_from": "the Materials Project"}], "energy_above_that_mixture_meV_per_atom": -12}, "measured": ["Measured at an unlisted temperature: a = 7.306 Å, b = 8.268 Å and c = 5.714 Å (Nemeth et al., American Mineralogist, 2007; COD 9010162). That crystal was made under high pressure. The relaxed volume is 0.6% larger. In the measured cell, the relaxed fractional coordinates put every atom within 0.01 Å of its measured place.", "Measured on CaGe2O5 (phase not stated): density 4.86 g/cm³.", "Measured on CaGe2O5 (P1): volume 11.28 Å³/atom (diffraction)."], "structure": {"cell": {"a": 7.314, "b": 8.294, "c": 5.722}, "sites": [["Ca", "4g", 0.1352, 0.3337, 0], ["Ge", "4e", 0, 0, 0.2466], ["Ge", "4h", 0.1086, 0.6458, 0.5], ["O", "4f", 0, 0.5, 0.2918], ["O", "4g", 0.1573, 0.0552, 0], ["O", "4h", 0.1567, 0.0719, 0.5], ["O", "8i", 0.1057, 0.7926, 0.2602]], "relaxed_in": "r²SCAN", "before_relaxation": {"source": "a measured one from the Crystallography Open Database", "space_group": "Pbam", "cell": {"a": 7.306, "b": 8.268, "c": 5.714}, "sites": [["Ca", "4g", 0.1355, 0.3341, 0], ["Ge", "4e", 0, 0, 0.2467], ["Ge", "4h", 0.1082, 0.6458, 0.5], ["O", "4f", 0, 0.5, 0.2929], ["O", "4g", 0.1567, 0.0554, 0], ["O", "4h", 0.1564, 0.0719, 0.5], ["O", "8i", 0.1055, 0.7924, 0.2611]]}}, "notes_on_the_results": {"notes": ["Through its 8 O, Ca shares edges with 3 Ca and 6 Ge, and corners with 2 Ca and 4 Ge. Through its 6 O, Ge1 shares edges with 4 Ca and 2 Ge, and corners with 4 Ge (Ge–O–Ge 130 to 131°). Through its 5 O, Ge2 shares edges with 2 Ca and 1 Ge, and corners with 4 Ca and 4 Ge (Ge–O–Ge 130 to 131°).", "Another structure of this formula, a measured one (COD 8103645) in space group P-1, lies 2 meV per atom above the crystal, which counts as a tie, and its volume is about 5% larger.", "The relaxed crystal is itself among the listed phases, one from the Materials Project, and the Materials Project or the COD lists a sample in its space group.", "No moments survive from a start with parallel spins.", "The band gap is direct, at Γ. The valence bands are as high at a point near k = (0, 0.25, 0.5), to within 0.01 eV. Here k is in the reciprocal axes of the conventional cell."]}, "run_times": {"relaxation_and_ground_state": ["The learned potential PET-MAD, first guess at the structure, which DFT may not use (32 atoms): 13 s on 4 vCPUs (AMD EPYC).", "r²SCAN single point (32 atoms, 24 k-points, spin-polarised): 25 s on 4 vCPUs (AMD EPYC).", "r²SCAN single point (32 atoms, 120 k-points): 12 s on 16 vCPUs (AMD EPYC).", "r²SCAN relaxation (32 atoms, 24 k-points, 5 steps): 11 s on 16 vCPUs (AMD EPYC).", "r²SCAN single point with band energies (32 atoms, 24 k-points, bands at 55 k-points): 19 s on 16 vCPUs (AMD EPYC).", "r²SCAN single point with band energies, 2 runs (32 atoms, 24 k-points): 21 s (bands at 10 k-points) and 22 s (bands at 14 k-points) on 4 vCPUs (AMD EPYC).", "Together these used 17 vCPU-minutes."]}}